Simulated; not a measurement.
{"formula": "Ba(OH)2·3H2O", "space_group": "Pnma", "property": "Seebeck coefficient against doping and temperature", "of": {"carriers": "electrons"}, "method": {"name": "Boltzmann equation at a constant relaxation time, on r²SCAN's bands with spin–orbit coupling and without rVV10", "program": "The DFT code and BoltzTraP2 26.3.1", "known_error": "In our only tests with gaps over 1 eV in r²SCAN, on three oxides and TiCoSb, whose gaps reach 2.2 eV, it fell short of all 14 measured coefficients, typically by a third. Our checks add no k-points between the lines that a note describes, so a value can occasionally be off by several times what they show, above all where many bands cross near an edge, as in a supercell."}, "notes": ["Each mass is that of one parabolic band with as many electrons and the same conductivity or Seebeck coefficient.", "The values without an axis are for grains of all orientations side by side.", "While one sign of carrier conducts, the coefficient depends on how the relaxation time changes with energy, and not on its length. The second set of values has scattering in proportion to the density of states, which in doped crystals missed measurements by more, nearly always falling short, and sometimes had the wrong sign.", "The highest power factor is sought among the dopings of 10¹⁷ to 10²¹ per cm³ that give the coefficient the carriers' own sign, and leave the Fermi level within 0.5 eV of the gap.", "Doping only moves the Fermi level in the static crystal's bands, which is crude at 10²¹ per cm³. Phonon drag and polarons are left out, and whether the crystal can be so doped or so heated isn't calculated.", "The remaining notes are on the crystal's structure and ground state.", "The gap in r²SCAN+rVV10 is typically 20 to 30% too narrow, by our tests."], "caution": "Some of these results are doubtful; see the notes after them.", "values": {"net_doping_per_cm3": [1e+18, 1e+19, 1e+20, 1e+21], "seebeck_coefficient_microvolt_per_K": {"300 K": [-394, -204, -64, null], "600 K": [-484, -289, -117, null], "900 K": [-538, -341, -159, null]}, "seebeck_coefficient_with_scattering_by_density_of_states_microvolt_per_K": {"300 K": [-350, -164, -41, null], "600 K": [-437, -244, -82, null], "900 K": [-489, -293, -116, null]}, "seebeck_coefficient_by_axis_microvolt_per_K": {"a": {"300 K": [-394, -204, -64, null], "600 K": [-484, -289, -118, null], "900 K": [-538, -341, -158, null]}, "b": {"300 K": [-394, -204, -64, null], "600 K": [-485, -289, -118, null], "900 K": [-539, -342, -160, null]}, "c": {"300 K": [-394, -204, -64, null], "600 K": [-484, -289, -117, null], "900 K": [-537, -340, -158, null]}}, "conductivity_over_relaxation_time_1e18_per_ohm_m_s": {"300 K": [0.06, 0.6, 5.7, null], "600 K": [0.059, 0.58, 5.7, null], "900 K": [0.057, 0.57, 5.5, null]}, "conductivity_over_relaxation_time_by_axis_1e18_per_ohm_m_s": {"a": {"300 K": [0.06, 0.6, 5.8, null], "600 K": [0.059, 0.59, 5.7, null], "900 K": [0.057, 0.57, 5.6, null]}, "b": {"300 K": [0.061, 0.6, 5.8, null], "600 K": [0.059, 0.59, 5.7, null], "900 K": [0.058, 0.58, 5.6, null]}, "c": {"300 K": [0.059, 0.59, 5.6, null], "600 K": [0.058, 0.57, 5.6, null], "900 K": [0.056, 0.56, 5.4, null]}}, "fermi_level_above_the_conduction_band_bottom_eV": {"300 K": [-0.05, 0.02, 0.16, null], "600 K": [-0.16, -0.03, 0.15, null], "900 K": [-0.29, -0.11, 0.12, null]}, "conductivity_mass_in_electron_masses": {"300 K": [0.47, 0.47, 0.49, null], "600 K": [0.48, 0.48, 0.5, null], "900 K": [0.49, 0.49, 0.51, null]}, "seebeck_mass_in_electron_masses": {"300 K": [0.46, 0.46, 0.47, null], "600 K": [0.47, 0.47, 0.47, null], "900 K": [0.47, 0.47, 0.48, null]}, "highest_power_factor_over_relaxation_time_1e10_W_per_m_K2_s": {"300 K": 2.8, "600 K": 7.9, "900 K": 14}, "doping_at_that_power_factor_per_cm3": {"300 K": 3e+19, "600 K": 8e+19, "900 K": 1e+20}, "seebeck_coefficient_at_that_power_factor_microvolt_per_K": {"300 K": -133, "600 K": -134, "900 K": -133}, "gap_of_these_bands_eV": 5.58}, "structure": {"cell": {"a": 7.527, "b": 11.192, "c": 5.876}, "sites": [["Ba", "4c", 0.0337, 0.25, 0.078], ["O", "4c", 0.3946, 0.25, 0.9733], ["O", "8d", 0.0586, 0.0784, 0.7561], ["O", "8d", 0.2273, 0.0971, 0.3673], ["H", "8d", 0.0391, 0.5225, 0.2592], ["H", "8d", 0.0482, 0.6801, 0.396], ["H", "8d", 0.1686, 0.0839, 0.5196], ["H", "8d", 0.1965, 0.525, 0.8348]], "relaxed_in": "r²SCAN+rVV10", "starting_structure": "a measured one from the Crystallography Open Database"}, "ground_state": {"method": "r²SCAN+rVV10", "program": "dft", "energy_above_hull_meV_per_atom": 0, "magnetic_order": "none"}, "notes_on_the_results": {"notes": ["The bands have a gap of 5.58 eV, against a gap of 5.58 eV without spin–orbit coupling. Without spin–orbit coupling the ground state has a narrower gap, of 5.48 eV, but these bands' own was kept.", "Within 0.3 eV of their bottom, the conduction bands have minima at Γ (one valley).", "The sums count the calculated bands' states within 1.2 eV of the band edges, with BoltzTraP2's limit on the Fermi function's argument (fd._FD_XMAX) set to 60. For the second set, our script finds the mean squared velocity at each energy in bins of 0.005 meV, on up to eight randomly shifted k-meshes.", "BoltzTraP2 interpolated the bands from 351 k-points that symmetry leaves distinct, and misses further points near the edges by about 1 meV. The crystal's lattice planes lie up to 11.2 Å apart, so each k-point near a band edge was put on a line of 16 across the zone, at right angles to those planes. As a check, the sums were repeated with lines of half as many, and with a Fourier series that is smoother from one line to the next, each time with other random shifts. That changes the given tables of Seebeck coefficients and conductivities by 2% or less, with a coefficient's size taken as at least 86 μV/K and at most 500.", "A null Seebeck coefficient at one doping is where the Fermi level would lie over 0.5 eV beyond the gap, which wasn't calculated."]}, "run_times": {"this_property": ["r²SCAN single point (56 atoms, 16 k-points): 19 s on 4 vCPUs (AMD EPYC).", "r²SCAN single point (56 atoms, 80 k-points): 10 s on 16 vCPUs (AMD EPYC).", "r²SCAN single point with band energies, 2 runs (56 atoms, 16 k-points): 8 s (bands at 4 k-points) and 24 s (bands at 58 k-points) on 16 vCPUs (AMD EPYC).", "r²SCAN+SOC single point with band energies, 3 runs (56 atoms, 16 k-points): from 71 s (bands at 25 k-points) to 86 s (bands at 51 k-points) on 16 vCPUs (Intel Xeon), summing to 4.0 min.", "r²SCAN+SOC single point with band energies, 2 runs (56 atoms, 16 k-points): 4.9 min (bands at 140 k-points) and 5.7 min (bands at 141 k-points) on 16 vCPUs (Intel Xeon).", "BoltzTraP2, band interpolation and Boltzmann transport, 3 runs (56 atoms, 22 bands): from 30 s (189 irreducible k-points) to 34 s (351 irreducible k-points) on 4 vCPUs (AMD EPYC), summing to 96 s.", "BoltzTraP2, band interpolation and search for valleys (56 atoms, 22 bands, 76 irreducible k-points): 2 s on 4 vCPUs (Intel Xeon).", "Together these used 4.2 vCPU-hours."]}}